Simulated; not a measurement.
{"formula": "La6Ga11TaO28", "space_group": "C2", "property": "relaxed structure and formation energy", "method": {"name": "r²SCAN", "program": "dft", "known_error": "On oxides and halides in our tests, it missed measured formation enthalpies by 0.07 eV per atom and volumes by 1% on average. Its competing phases and elements may have used any of our builds. Put on one zero, their energies agreed within 0.13 meV per atom in nine of ten, but about one magnetic run in fifty ended in another state."}, "notes": ["The values with spin–orbit coupling rest on a further run, with no atom moved. All the others leave it out.", "The hull is built from a list of measured and predicted phases of these elements, in the same method. Most of those were relaxed by a learned potential and then loosely by DFT, which in a few left the potential's cell as it was.", "In our tests the cohesive energies of 22 transition metals missed by 0.4 eV per atom on average, and a compound carries its elements' errors in proportion.", "A label such as La1 counts that element's sites, in the structure's order.", "The relaxed crystal is itself among the listed phases, one from the Materials Project.", "In a wide-gap oxide of Ti, V, Nb, Ta, Mo or W, the gap in r²SCAN is typically 0 to 15% below the measured edge of absorption, by our tests."], "caution": "Some of these results are doubtful; see the notes after them.", "values": {"formation_energy_eV_per_atom": -2.75, "energy_above_hull_meV_per_atom": 2, "cohesive_energy_eV_per_atom": 5.84, "band_gap_eV": 4.25, "density_g_per_cm3": 6.13, "volume_Å3_per_atom": 13.13, "magnetic_order": "none", "formation_energy_with_spin_orbit_eV_per_atom": -2.75, "band_gap_with_spin_orbit_eV": 4.23, "dimensions_of_bonding": 3, "is_polar": true, "nearest_neighbours_Å": {"Ga–O": 1.8, "Ta–O": 1.98, "La–O": 2.38}, "neighbours": {"La1, La3 and La4": "8 O at 2.38 to 2.98 Å", "La2": "8 O (6 at 2.43 to 2.61 and 2 at 2.93 Å)", "Ga1": "6 O at 2.01 Å [GaO₆ octahedron, angles 84 to 108°]", "Ga2, Ga3 and Ga4": "5 O (4 at 1.82 to 1.90 and 1 at 2.52 to 2.60 Å) [1 more O at 2.78 to 2.81 Å]", "Ga5 and Ga6": "4 O at 1.80 to 1.85 Å [GaO₄ tetrahedron, angles 99 to 118°]", "Ta": "6 O (2 at 1.98 and 4 at 1.99 Å) [TaO₆ octahedron, angles 84 to 102°]", "O1 and O5": "3 Ga (2 at 1.82 to 2.01 and 1 at 2.58 to 2.60 Å, the nearest two 111 to 113° apart) and 1 La at 2.38 to 2.39 Å", "O2, O3 and O8": "1 Ga at 1.87 to 1.88 Å, 1 Ta at 1.98 to 1.99 Å (Ga–O–Ta 116 to 118°) and 1 La at 2.44 to 2.46 Å", "O4, O6, O9, O10, O13 and O14": "2 Ga at 1.84 to 1.90 Å (118 to 120° apart) and 2 La (1 at 2.43 to 2.50 and 1 at 2.81 to 2.98 Å)", "O7": "3 Ga (1 at 1.82, 1 at 2.01 and 1 at 2.52 Å, the nearest two 113° apart) and 1 La at 2.41 Å", "O11 and O12": "1 Ga at 1.80 Å and 3 La at 2.57 to 2.68 Å"}, "shortest_distances_of_other_pairs_Å": {"Ga–Ga": 3.15, "Ga–Ta": 3.28, "La–Ga": 3.4, "La–Ta": 3.53}, "lowest_mixture_of_other_formulas": [{"formula": "La3Ga5O12", "space_group": "Ia-3d", "share_of_atoms": 0.725, "formation_energy_eV_per_atom": -2.747, "structure_is_from": "the Materials Project"}, {"formula": "Ga2O3", "space_group": "C2/m", "share_of_atoms": 0.145, "formation_energy_eV_per_atom": -2.087, "structure_is_from": "the Materials Project"}, {"formula": "LaTaO4", "space_group": "P2_1/c", "share_of_atoms": 0.13, "formation_energy_eV_per_atom": -3.521, "structure_is_from": "the Materials Project"}], "energy_above_that_mixture_meV_per_atom": 2}, "measured": ["Measured on La3Ta0.5Ga5.5O14 (alloy, langasite type, P321): density 6.12 g/cm³ (single crystal, 298 K)."], "structure": {"cell": {"a": 17.586, "b": 8.241, "c": 10.247, "beta": 125.59}, "sites": [["La", "2a", 0, 0, 0], ["La", "2b", 0, 0.9848, 0.5], ["La", "4c", 0.21, 0.6292, 0.2093], ["La", "4c", 0.2143, 0.6295, 0.7146], ["Ga", "2a", 0, 0.4182, 0], ["Ga", "4c", 0.0039, 0.6562, 0.2447], ["Ga", "4c", 0.1188, 0.2953, 0.3632], ["Ga", "4c", 0.1218, 0.3004, 0.8782], ["Ga", "4c", 0.1642, 0.9196, 0.8987], ["Ga", "4c", 0.1687, 0.9155, 0.4028], ["Ta", "2b", 0, 0.4162, 0.5], ["O", "4c", 0.0365, 0.2375, 0.915], ["O", "4c", 0.0419, 0.2369, 0.4264], ["O", "4c", 0.0683, 0.5702, 0.453], ["O", "4c", 0.0696, 0.8007, 0.7273], ["O", "4c", 0.0731, 0.5612, 0.9513], ["O", "4c", 0.077, 0.8004, 0.2245], ["O", "4c", 0.1072, 0.4557, 0.2304], ["O", "4c", 0.1104, 0.4439, 0.7261], ["O", "4c", 0.1541, 0.1188, 0.808], ["O", "4c", 0.1553, 0.1136, 0.3063], ["O", "4c", 0.1655, 0.9138, 0.5756], ["O", "4c", 0.1684, 0.9205, 0.0786], ["O", "4c", 0.2255, 0.3365, 0.572], ["O", "4c", 0.2311, 0.3372, 0.0805]], "relaxed_in": "r²SCAN", "before_relaxation": {"source": "a calculated one from the Materials Project", "space_group": "P1", "cell": {"a": 8.237, "b": 9.721, "c": 9.761, "alpha": 64.4, "beta": 66.32, "gamma": 66.41}, "sites": [["La", "1a", 0, 0, 0], ["La", "1a", 0.003, 0.5027, 0.4945], ["La", "1a", 0.4259, 0.0765, 0.0793], ["La", "1a", 0.4405, 0.572, 0.5633], ["La", "1a", 0.8455, 0.285, 0.283], ["La", "1a", 0.8643, 0.7879, 0.7761], ["Ga", "1a", 0.0845, 0.8647, 0.3897], ["Ga", "1a", 0.0863, 0.3569, 0.8857], ["Ga", "1a", 0.1759, 0.074, 0.53], ["Ga", "1a", 0.1796, 0.5421, 0.038], ["Ga", "1a", 0.3997, 0.6475, 0.178], ["Ga", "1a", 0.4137, 0.1581, 0.6647], ["Ga", "1a", 0.4242, 0.2908, 0.286], ["Ga", "1a", 0.6652, 0.4156, 0.9173], ["Ga", "1a", 0.6667, 0.9219, 0.4116], ["Ga", "1a", 0.7505, 0.7243, 0.186], ["Ga", "1a", 0.7536, 0.2243, 0.6925], ["Ta", "1a", 0.422, 0.7892, 0.7873], ["O", "1a", 0.0815, 0.5312, 0.7093], ["O", "1a", 0.0843, 0.0304, 0.2066], ["O", "1a", 0.0933, 0.3803, 0.0626], ["O", "1a", 0.0928, 0.8987, 0.5593], ["O", "1a", 0.2064, 0.975, 0.7398], ["O", "1a", 0.2147, 0.4989, 0.2312], ["O", "1a", 0.2583, 0.6702, 0.3796], ["O", "1a", 0.2661, 0.1665, 0.8713], ["O", "1a", 0.2682, 0.2614, 0.525], ["O", "1a", 0.2845, 0.7806, 0.0112], ["O", "1a", 0.3272, 0.6115, 0.825], ["O", "1a", 0.3315, 0.1128, 0.3252], ["O", "1a", 0.4866, 0.314, 0.054], ["O", "1a", 0.5047, 0.7972, 0.5602], ["O", "1a", 0.5415, 0.7916, 0.1201], ["O", "1a", 0.5517, 0.2946, 0.6142], ["O", "1a", 0.5603, 0.4455, 0.2313], ["O", "1a", 0.5622, 0.9456, 0.7228], ["O", "1a", 0.6344, 0.1307, 0.379], ["O", "1a", 0.6404, 0.6329, 0.8652], ["O", "1a", 0.73, 0.9154, 0.2069], ["O", "1a", 0.731, 0.417, 0.7086], ["O", "1a", 0.7601, 0.5531, 0.3658], ["O", "1a", 0.7644, 0.0478, 0.8655], ["O", "1a", 0.8749, 0.2822, 0.9857], ["O", "1a", 0.8745, 0.7882, 0.4866], ["O", "1a", 0.951, 0.2302, 0.5101], ["O", "1a", 0.9608, 0.7174, 0.0119]]}}, "notes_on_the_results": {"notes": ["DFT reaches this structure both by itself and after a learned potential has taken the relaxation's first steps. No distortion of lower symmetry was looked for, except any that an order of spins or orbitals brings, so the crystal may be unstable against one.", "The crystal's relaxation began in space group P1 with 46 atoms in the primitive cell, and ended within 0.03 Å of the higher symmetry of space group C2.", "Through their 8 O, La1 and La3 each share edges with 4 La and 5 Ga, and corners with 6 Ga. Through their 8 O, La2 and La4 each share edges with 4 La, 2 Ga and 1 Ta, and corners with 8 Ga. Through its 6 O, Ga1 shares edges with 3 La and 6 Ga. Through their 5 O, Ga2 to Ga4 each share edges with 1 La and 1 Ga, and corners with 5 La, 4 Ga (Ga–O–Ga 101 to 120°) and 1 Ta. Through their 4 O, Ga5 and Ga6 each share edges with 3 La, and corners with 3 La and 3 Ga (Ga–O–Ga 118 to 120°). Through its 6 O, Ta shares edges with 3 La, and corners with 6 Ga.", "The formation energy is relative to double hcp La, α-Ga, bcc Ta and O₂ molecules.", "No other structure of this formula was found to lie lower.", "No moments survive from a start with parallel spins.", "Whether the band gap is direct is left open, since the calculated cell is nearly 2 copies of a smaller one, whose bands it folds together."]}, "run_times": {"relaxation_and_ground_state": ["The learned potential PET-MAD, first guess at the structure, which DFT may not use (46 atoms): 35 s on 4 vCPUs (AMD EPYC).", "r²SCAN single point, 3 runs (46 atoms): from 19 s (12 k-points) to 55 s (3×3×3 k-mesh, spin-polarised) on 16 vCPUs, summing to 99 s.", "r²SCAN relaxation, 3 runs (46 atoms): from 34 s (12 k-points, 6 steps) to 79 s (3×3×3 k-mesh, 8 steps) on 16 vCPUs, summing to 3.1 min.", "r²SCAN single point with band energies, 2 runs (46 atoms, 3×3×3 k-mesh): 33 s (bands at 22 k-points) and 57 s (bands at 96 k-points) on 16 vCPUs (AMD EPYC).", "r²SCAN+SOC single point with band energies (46 atoms, 12 k-points, bands at 14 k-points): 2.4 min on 16 vCPUs (Intel Xeon).", "Together these used 2.4 vCPU-hours."]}}